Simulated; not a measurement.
{"formula": "AcCdSbO", "space_group": "P4/nmm", "property": "band gap", "method": {"name": "HSE06, without phonons or spin–orbit coupling, but for the values that name the coupling", "program": "dft", "known_error": "In our tests on 150 semiconductors to which it gave 1 to 4 eV, HSE06 missed the measured gap by 0.3 eV on average, and was up to about 1 eV too narrow in ionic ones."}, "notes": ["The change that spin–orbit coupling makes to the gap is from HSE06 made self-consistent with it.", "In our tests on 16 gaps under 4 eV, HSE06 with the coupling was 0.2 eV narrower than measured on average, and it can be 1 eV narrower in an ionic crystal."], "values": {"band_gap_eV": 1.23, "gap_type": "direct", "valence_top_at": "Γ", "conduction_bottom_at": "Γ", "least_direct_gap_eV": 1.23, "band_gap_with_spin_orbit_eV": 0.95, "least_direct_gap_with_spin_orbit_eV": 0.95}, "structure": {"origin_choice": 2, "cell": {"a": 4.443, "c": 9.967}, "sites": [["Ac", "2c", 0.25, 0.25, 0.3816], ["Cd", "2a", 0.75, 0.25, 0], ["Sb", "2c", 0.25, 0.25, 0.8108], ["O", "2b", 0.75, 0.25, 0.5]], "relaxed_in": "r²SCAN", "starting_structure": "a calculated one from the Alexandria database"}, "ground_state": {"method": "r²SCAN", "program": "dft", "energy_above_hull_meV_per_atom": 0, "band_gap_eV": 0.94, "band_gap_with_spin_orbit_eV": 0.7, "magnetic_order": "none"}, "run_times": {"this_property": ["HSE06 single point with band energies (8 atoms, 72 k-points, bands at 1 k-point): 18 s on 16 vCPUs (AMD EPYC).", "HSE06 single point (8 atoms, 16 k-points): 21 s on 16 vCPUs (Intel Xeon).", "HSE06+SOC single point (8 atoms, 16 k-points): 1.8 min on 32 vCPUs (Intel Xeon).", "Together these used 69 vCPU-minutes."]}}